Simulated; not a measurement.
{"formula": "CaAu7In2Si2", "space_group": "C2/m", "property": "relaxed structure and formation energy", "method": {"name": "r²SCAN", "program": "dft", "known_error": "On alloys and other crystals with few anions or none in our tests, it missed measured formation enthalpies by 0.05 eV per atom and volumes by 1.5% on average. Its competing phases and elements may have used any of our builds. Put on one zero, their energies agreed within 0.13 meV per atom in nine of ten, but about one magnetic run in fifty ended in another state."}, "notes": ["A learned potential took the relaxation's first steps, and DFT finished it. No distortion of lower symmetry was looked for, except any that an order of spins or orbitals brings, so the crystal may be unstable against one.", "The values with spin–orbit coupling rest on a further run, with no atom moved. All the others leave it out.", "The hull is built from a list of measured and predicted phases of these elements, in the same method. Most of those were relaxed by a learned potential and then loosely by DFT, which in a few left the potential's cell as it was.", "In our tests the cohesive energies of 22 transition metals missed by 0.4 eV per atom on average, and a compound carries its elements' errors in proportion.", "The states at the Fermi level are averaged over about 0.1 eV.", "A label such as Au1 counts that element's sites, in the structure's order.", "The formation energy is relative to fcc Ca, fcc Au, tetragonal In and diamond Si.", "Our list of phases has no other structure of this formula, so none was compared."], "structure": {"cell": {"a": 6.723, "b": 7.018, "c": 11.064, "beta": 101.95}, "sites": [["Ca", "2a", 0, 0, 0], ["Au", "2b", 0, 0.5, 0], ["Au", "4i", 0.3693, 0, 0.5843], ["Au", "8j", 0.1053, 0.2955, 0.7974], ["In", "4i", 0.1387, 0, 0.3579], ["Si", "4i", 0.2763, 0, 0.7886]], "relaxed_in": "r²SCAN", "before_relaxation": {"source": "a calculated one from the Alexandria database", "space_group": "C2/m", "cell": {"a": 6.888, "b": 7.018, "c": 11.27, "beta": 103.84}, "sites": [["Ca", "2a", 0, 0, 0], ["Au", "2b", 0, 0.5, 0], ["Au", "4i", 0.3811, 0, 0.5857], ["Au", "8j", 0.1153, 0.2922, 0.8069], ["In", "4i", 0.1499, 0, 0.3539], ["Si", "4i", 0.2832, 0, 0.7817]]}}, "values": {"formation_energy_eV_per_atom": -0.241, "energy_above_hull_meV_per_atom": 95, "cohesive_energy_eV_per_atom": 3.59, "band_gap_eV": 0.0, "states_at_fermi_level_per_eV_per_atom": 0.35, "unenhanced_sommerfeld_coefficient_mJ_per_K2_per_mol_of_atoms": 0.83, "density_g_per_cm3": 11.09, "volume_Å3_per_atom": 21.28, "magnetic_order": "none", "formation_energy_with_spin_orbit_eV_per_atom": -0.247, "band_gap_with_spin_orbit_eV": 0.0, "states_at_fermi_level_with_spin_orbit_per_eV_per_atom": 0.35, "dimensions_of_bonding": 3, "is_polar": false, "nearest_neighbours_Å": {"Au–Si": 2.38, "Au–In": 2.66, "Ca–Au": 3.24}, "neighbours": {"Ca": "12 Au at 3.24 to 3.51 Å and 2 Si at 3.27 Å", "Au1": "2 Si at 2.51 Å (180° apart), 4 Au at 2.87 Å and 4 Ca (2 at 3.36 and 2 at 3.51 Å)", "Au2": "1 Si at 2.47 Å, 2 In at 2.66 and 3.24 Å and 3 Au (1 at 2.82 and 2 at 2.93 Å)", "Au3": "2 Si at 2.38 and 2.62 Å, 3 Au (2 at 2.87 and 1 at 2.93 Å), 2 In at 2.96 and 3.03 Å and 2 Ca at 3.24 and 3.42 Å", "In": "6 Au at 2.66 to 3.24 Å and 1 Si at 2.92 Å", "Si": "6 Au at 2.38 to 2.62 Å, 1 In at 2.92 Å and 1 Ca at 3.27 Å"}, "shortest_distances_of_other_pairs_Å": {"Ca–In": 3.88, "In–In": 3.97}, "lowest_mixture_of_other_formulas": [{"formula": "CaAu4Si2", "space_group": "Cmmm", "share_of_atoms": 0.583, "formation_energy_eV_per_atom": -0.415, "structure_is_from": "Alexandria"}, {"formula": "AuIn", "space_group": "Cmcm", "share_of_atoms": 0.262, "formation_energy_eV_per_atom": -0.28, "structure_is_from": "our own calculations"}, {"formula": "Au10In3", "space_group": "P6_3/m", "share_of_atoms": 0.155, "formation_energy_eV_per_atom": -0.131, "structure_is_from": "the Materials Project"}], "energy_above_that_mixture_meV_per_atom": 95}, "notes_on_the_results": {"notes": ["No lower state came from starting with parallel spins."]}, "run_times": {"relaxation_and_ground_state": ["The learned potential PET-MAD, first guess at the structure, which DFT may not use (12 atoms): 12 s on 4 vCPUs (AMD EPYC).", "r²SCAN single point, 2 runs (12 atoms): 23 s (48 k-points, spin-polarised) and 33 s (147 k-points, light settings) on 4 vCPUs (Intel Xeon).", "r²SCAN single point, 3 runs (12 atoms): from 5 s to 29 s (both of those: 147 k-points, spin-polarised, light settings) on 16 vCPUs, summing to 42 s.", "r²SCAN relaxation (12 atoms, 180 k-points, 7 steps): 34 s on 16 vCPUs (Intel Xeon).", "r²SCAN single point with band energies (12 atoms, 192 k-points, bands at 287 k-points): 29 s on 16 vCPUs (Intel Xeon).", "r²SCAN single point with density of states (12 atoms, 75 k-points, 600-point k-mesh for the density of states): 11 s on 16 vCPUs (AMD EPYC).", "r²SCAN+SOC single point with density of states (12 atoms, 75 k-points, 600-point k-mesh for the density of states): 72 s on 16 vCPUs (Intel Xeon).", "Together these used 55 vCPU-minutes."]}}